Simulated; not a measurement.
{"formula": "VH2", "space_group": "I4/mmm", "property": "magnetic ground state among collinear orders", "method": {"name": "r²SCAN", "program": "dft", "known_error": "On metals of V to Ni other than oxides and halides in our tests, it told rightly whether a magnet has a net moment or is an antiferromagnet in 82 of 96, made strong magnets' net moments 14% too large on average, and gave moments to 13 of 22 that have no magnetic order. Its competing phases and elements may have used one too. Put on one zero, their energies agreed within 0.13 meV per atom in nine of ten, but about one magnetic run in fifty ended in another state."}, "notes": ["The moments are spins alone, and a site's is that within a sphere whose radius is about 0.4 of its atom's shortest bond."], "caution": "Some of these results are doubtful; see the notes after them.", "structure": {"cell": {"a": 3.087, "c": 4.155}, "sites": [["V", "2a", 0, 0, 0], ["H", "4d", 0, 0.5, 0.25]], "relaxed_in": "r²SCAN", "starting_structure": "a measured one from the Crystallography Open Database"}, "values": {"magnetic_order": "antiferromagnetic", "kind_of_order_is_decided_in_this_method": true, "net_moment_μB_per_formula_unit": 0.0, "site_moments_μB": {"V": [1.31, -1.31]}, "list_of_orders": [{"order": "the ground state's order (spins opposed in 2/3 of the V–V pairs at 3.04 Å)", "energy_meV_per_magnetic_atom": -146}, {"order": "spins opposed in half of the V–V pairs at 3.04 Å (1.0 μB on V)", "energy_meV_per_magnetic_atom": -43}, {"order": "parallel spins (1.0 μB on V)", "energy_meV_per_magnetic_atom": 0}]}, "ground_state": {"method": "r²SCAN", "program": "dft", "energy_above_hull_meV_per_atom": 0}, "notes_on_the_results": {"notes": ["By their coarse meshes of k-points, the list's energies can be several meV off.", "The crystal's relaxation began in space group Fm-3m with 3 atoms in the primitive cell, and didn't keep that symmetry.", "Spins are opposed in all of the V–V pairs at 3.01 Å and in none at 3.09 Å. The spins form alternating (001) layers, 2.1 Å apart. In the usual cubic axes of the undistorted crystal, they are (100) layers. Only some starts reach its moments, and DFT often gives such a metal moments that the real one lacks, so this one's may not be real.", "This is the lowest state found from ten collinear starts. The list's distances and energies, per V, are from rougher runs with fewer k-points, on one structure from earlier in the search, far from the final one. With the two compared states relaxed and with the full k-points, this state lies 139 meV per V below the state without moments."]}}